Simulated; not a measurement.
{"formula": "MoIrZn2", "space_group": "P4mm", "property": "Mössbauer parameters", "of": {"nucleus": "193Ir"}, "method": {"name": "r²SCAN", "program": "dft", "known_error": "These runs use's own PAW data, which differ from the ground state's."}, "notes": ["Spin–orbit coupling is left out, which can move the gradients at and beside Ir. In our tests it moved some heavy elements' by next to nothing, and Bi's in Bi₂Se₃ by over half."], "structure": {"cell": {"a": 2.854, "c": 6.97}, "sites": [["Mo", "1a", 0, 0, 0], ["Ir", "1b", 0.5, 0.5, 0.2477], ["Zn", "1a", 0, 0, 0.4938], ["Zn", "1b", 0.5, 0.5, 0.7344]], "relaxed_in": "r²SCAN", "starting_structure": "a calculated one from the Alexandria database"}, "values": {"sites": {"Ir": {"isomer_shift_mm_per_s": 0.43, "quadrupole_splitting_mm_per_s": 0.14, "Vzz_1e21_V_per_m2": 0.89, "asymmetry": 0, "Vzz_axis": "along c"}}}, "ground_state": {"method": "r²SCAN", "program": "dft", "energy_above_hull_meV_per_atom": 57, "magnetic_order": "none"}, "notes_on_the_results": {"notes": ["The parameters are for atoms at rest. Velocities are for the γ ray of 73 keV. The splitting has the sign of eQVzz, for the ground level's tabulated quadrupole moment Q of +751 mb (Stone, IAEA, INDC(NDS)-0833, 2021).", "By Löwdin's projections in the DFT code, Ir's d orbitals hold 8.11 electrons, and dxy + dx²−y² − (dxz + dyz)/2 − dz² is −0.10, with z along the axis of Vzz. These counts move charge from anions to cations, so they compare only between sites with like neighbours, and to about 0.03 electron. A positive imbalance makes Vzz more positive, but uneven p orbitals, which aren't counted, often outweigh it.", "The isomer shift is against Ir metal, from the density at the nucleus by a straight line that is fitted to the measured shifts of 7 sites. So few sites make the known error itself unsure, and five of them are complex ions, which we calculated in salts of our own choice."]}, "run_times": {"this_property": ["r²SCAN single point with electric field gradients (4 atoms, 17,248 k-points): 38 s on 4 vCPUs (AMD EPYC).", "r²SCAN single point with electric field gradients on a coarser k-mesh as a check (4 atoms, 7,056 k-points): 38 s on 4 vCPUs (Intel Xeon).", "r²SCAN single point (4 atoms, 3,888 k-points): 33 s on 4 vCPUs (Intel Xeon).", "Together these used 7.3 vCPU-minutes."]}}